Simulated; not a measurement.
{"formula": "Cr3RhIr4", "space_group": "I4/mmm", "property": "relaxed structure and formation energy", "method": {"name": "r²SCAN", "program": "dft", "known_error": "On magnetic metals in our tests, it missed measured formation enthalpies by 0.08 eV per atom and volumes by 2% on average. Its competing phases and elements may have used any of our builds. Put on one zero, their energies agreed within 0.13 meV per atom in nine of ten, but about one magnetic run in fifty ended in another state."}, "notes": ["A learned potential took the relaxation's first steps, and DFT finished it. No distortion of lower symmetry was looked for, except any that an order of spins or orbitals brings, so the crystal may be unstable against one.", "The values with spin–orbit coupling rest on a further run, with no atom moved and the spins started along c. All the others leave it out.", "The hull is built from a list of measured and predicted phases of these elements, in the same method. Most of those were relaxed by a learned potential and then loosely by DFT, which in a few left the potential's cell as it was.", "In our tests the cohesive energies of 22 transition metals missed by 0.4 eV per atom on average, and a compound carries its elements' errors in proportion.", "The states at the Fermi level are averaged over about 0.1 eV.", "A label such as Cr1 counts that element's sites, in the structure's order.", "The formation energy is relative to antiferromagnetic bcc Cr, fcc Rh and fcc Ir.", "Our list of phases has no other structure of this formula, so none was compared.", "r²SCAN puts the magnetic metals Cr, Fe and Co too low in energy beside many of their compounds, so one that has been made can seem unstable, most of all where that element is among its competing phases. In our tests, the formation energies of CoSb, Co₂P, Zr₂Co, HfCo₂, FeGe, FeSi and Cr₃Si lay about 0.1 to 0.2 eV per atom above measured ones, but those of Pt's alloys with Cr or Fe (CrPt₃, FePt, FePt₃ and Fe₃Pt) lay about as far below.", "r²SCAN can give a metal moments that are too large, or that the real one lacks, and can choose the wrong order.", "r²SCAN's large moments on Cr made several metals' volumes over 5% too large in our tests."], "values": {"formation_energy_eV_per_atom": -0.235, "energy_above_hull_meV_per_atom": 0, "cohesive_energy_eV_per_atom": 5.78, "band_gap_eV": 0.0, "states_at_fermi_level_per_eV_per_atom": 0.73, "unenhanced_sommerfeld_coefficient_mJ_per_K2_per_mol_of_atoms": 1.72, "density_g_per_cm3": 15.61, "volume_Å3_per_atom": 13.67, "magnetic_order": "antiferromagnetic", "kind_of_order_is_decided_in_this_method": true, "net_moment_μB_per_formula_unit": 0.0, "formation_energy_with_spin_orbit_eV_per_atom": -0.237, "band_gap_with_spin_orbit_eV": 0.0, "states_at_fermi_level_with_spin_orbit_per_eV_per_atom": 0.73, "dimensions_of_bonding": 3, "is_polar": false, "nearest_neighbours_Å": {"Cr–Ir": 2.66, "Rh–Ir": 2.69}, "neighbours": {"Cr1": "8 Ir at 2.69 Å and 4 Rh at 2.69 Å [cuboctahedron]", "Cr2": "8 Ir (4 at 2.66 and 4 at 2.69 Å) and 4 Cr at 2.69 Å [cuboctahedron]", "Rh": "8 Ir at 2.69 Å and 4 Cr at 2.69 Å [cuboctahedron]", "Ir": "6 Cr (2 at 2.66 and 4 at 2.69 Å), 2 Rh at 2.69 Å and 4 Ir at 2.69 Å [cuboctahedron]"}, "shortest_distances_of_other_pairs_Å": {"Rh–Rh": 3.81}, "lowest_mixture_of_other_formulas": [{"formula": "CrIr", "space_group": "Pmma", "share_of_atoms": 0.5, "formation_energy_eV_per_atom": -0.249, "structure_is_by_analogy": true}, {"formula": "CrIr3", "space_group": "Pm-3m", "share_of_atoms": 0.333, "formation_energy_eV_per_atom": -0.249, "structure_is_from": "the Materials Project"}, {"formula": "CrRh3", "space_group": "Pm-3m", "share_of_atoms": 0.167, "formation_energy_eV_per_atom": -0.155, "structure_is_from": "the Materials Project"}], "energy_above_that_mixture_meV_per_atom": -2}, "structure": {"cell": {"a": 3.806, "c": 15.09}, "sites": [["Cr", "2a", 0, 0, 0], ["Cr", "4e", 0, 0, 0.2485], ["Rh", "2b", 0, 0, 0.5], ["Ir", "8g", 0, 0.5, 0.1256]], "relaxed_in": "r²SCAN", "before_relaxation": {"source": "a calculated one from the Alexandria database", "space_group": "I4/mmm", "cell": {"a": 3.809, "c": 14.961}, "sites": [["Cr", "2a", 0, 0, 0], ["Cr", "4e", 0, 0, 0.2496], ["Rh", "2b", 0, 0, 0.5], ["Ir", "8g", 0, 0.5, 0.1303]]}}, "run_times": {"relaxation_and_ground_state": ["The learned potential PET-OMat, first guess at the structure, which DFT may not use (8 atoms): 10 s on 4 vCPUs (AMD EPYC).", "r²SCAN single point, 9 runs: from 8 s (8 atoms, 400 k-points, light settings) to 23 s (8 atoms, 800 k-points, spin-polarised) on 4 vCPUs (AMD EPYC), summing to 2.3 min.", "r²SCAN single point, 5 runs (16 atoms, spin-polarised): from 9 s (200 k-points, light settings) to 25 s (392 k-points) on 16 vCPUs (AMD EPYC), summing to 90 s.", "r²SCAN relaxation, 3 runs (spin-polarised): from 12 s (8 atoms, 400 k-points, 5 steps) to 15 s (8 atoms, 400 k-points, 6 steps) on 16 vCPUs (AMD EPYC), summing to 41 s.", "r²SCAN single point (8 atoms, 400 k-points, spin-polarised, light settings): 29 s on 4 vCPUs (AMD EPYC).", "r²SCAN single point with band energies (16 atoms, 392 k-points, bands at 111 k-points, spin-polarised): 32 s on 16 vCPUs (AMD EPYC).", "r²SCAN single point with density of states (16 atoms, 98 k-points, 784-point k-mesh for the density of states, spin-polarised): 16 s on 16 vCPUs (AMD EPYC).", "r²SCAN+SOC single point with density of states (16 atoms, 98 k-points, 784-point k-mesh for the density of states): 71 s on 16 vCPUs (AMD EPYC).", "Together these used 78 vCPU-minutes."]}}